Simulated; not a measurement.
{"formula": "Na2Ga2GeO6", "space_group": "C2/m", "property": "point defect", "of": {"defect": "Ga on Na's site"}, "method": {"name": "r²SCAN supercell at one k-point, searched from several starting structures in PBEsol, relaxed in VASP, given its energies by single points in our DFT code, corrected for its size, and set against HSE06's band edges", "program": "VASP 6.6.1 for the supercells' structures, with our DFT code for their energies, our DFT code for the band edges and the permittivity, and pydefect 0.10.1 for the correction", "known_error": "This sort of defect wasn't checked systematically, but donors' levels deeper than 0.1 eV were 0.4 eV from measured ones on average, and anion vacancies' 0.6 eV; formation energies were 0.5 eV off for Schottky and Frenkel pairs, nearly all in halides, and a like calculation of neutral oxygen vacancies was 0.8 eV off. All those tests but the oxygen vacancies' had VASP's energies for the supercells, and not our DFT code's. The cells weren't relaxed again in our DFT code, which would usually change the energies only slightly. A capture's relaxation and emission peak are more sensitive to that."}, "notes": ["Charges from +2 to 0 were calculated, in a supercell of 88 atoms whose images lie 10.1 Å apart. There, at one mean-value k-point, away from Γ, VASP relaxed eleven defect structures with PBEsol, and then, with r²SCAN, the best at each charge that the defect held. A relaxation stops, often at its first step in the second functional, once it is predicted to gain under 4 meV more in the first or 8 meV in the second, and that gain is counted. One that runs out of steps may have up to 50 meV left. The size correction (after Kumagai and Oba) uses a static permittivity of 5.2 to 11.1 by axis.", "The remaining notes are on the crystal's structure and ground state.", "The gap in r²SCAN is typically 20 to 30% too narrow, by our tests."], "caution": "Some of these results are doubtful; see the notes after them.", "structure": {"cell": {"a": 5.074, "b": 8.725, "c": 5.719, "beta": 107.57}, "sites": [["Na", "4g", 0, 0.1696, 0], ["Ga", "4h", 0, 0.3344, 0.5], ["Ge", "2c", 0, 0, 0.5], ["O", "4i", 0.254, 0, 0.3145], ["O", "8j", 0.222, 0.1626, 0.6887]], "relaxed_in": "r²SCAN", "starting_structure": "a calculated one from the Alexandria database"}, "values": {"host_band_gap_eV": 5.15, "stable_charges": [2, 0], "further_charges_may_be_stable": true, "transition_levels": [{"charges": "+2/0", "above_valence_band_eV": 3.42, "below_conduction_band_eV": 1.73}], "formation_energy_with_fermi_level_at_valence_band_top_eV": {"+2": -4.06, "+1": -0.27, "0": 2.79}, "formation_energy_with_fermi_level_in_mid_gap_eV": 1.09, "growth_for_these_energies": {"favours_the_defect": "most", "chemical_potentials_from_elements_at_0_K_eV": {"Ga": -0.94, "Na": -1.6}, "in_equilibrium_with": ["the phases into which the crystal would decompose, in its place", "elemental Ge", "solid NaGaO₂ from the Materials Project", "solid NaGaGeO₄ (structure by analogy)", "solid Ga₂O₃ from the Materials Project"]}, "opposite_growth": {"chemical_potentials_from_elements_at_0_K_eV": {"Ga": -3.6, "Na": -2.44}, "in_equilibrium_with": ["the phases into which the crystal would decompose, in its place", "O₂ gas at 1000 K and 1 bar", "solid NaGaGeO₄ (structure by analogy)", "solid Na₂GeO₃ from the Materials Project"], "adds_to_formation_energy_eV": 1.81}, "capture_of_a_carrier": {"charge_before": 0, "captures": "hole", "zero_phonon_line_eV": 3.06, "relaxation_energy_eV": 1.18, "mean_phonon_energy_meV": 57, "huang_rhys_factor": 20.5, "classical_barrier_to_nonradiative_capture_eV": 0.76, "emission_peak_if_radiative_eV": 1.89, "emission_width_at_300_K_eV": 0.68}}, "ground_state": {"method": "r²SCAN", "program": "our DFT code", "energy_above_hull_meV_per_atom": 12, "magnetic_order": "none"}, "notes_on_the_results": {"notes": ["Aligned by the mean electrostatic potential, HSE06's valence-band top lies 0.80 eV below r²SCAN's, and its conduction-band bottom 0.28 eV above r²SCAN's, whose gap is 4.07 eV with the supercell's settings. Unless it is said below, a deep level stays put while those edges move, so its depth changes by that edge's shift.", "The formation energies and levels are from single points in our DFT code with r²SCAN, at the same k-point, on the structures that VASP relaxed: the perfect cell's and the defect's at charges of +2, +1 and 0. The elements' energies are our DFT code's too, as the chemical potentials are. The structures, the spins, the orbitals that decide which states count and the relaxation that follows a capture are VASP's. So are r²SCAN's own gap and band edges above, and the energy by which the perfect crystal traps a carrier, which therefore compares only roughly with the energies here.", "The level (+2/0) takes more than one electron at once (negative U), and there the charge +1 lies 0.36 eV higher.", "At a charge of +2, it has 6 O at 2.08 to 2.16 Å and 2 Na at 3.03 Å, where Na had 6 O at 2.38 to 2.41 Å and 2 Na at 2.90 Å. At a charge of 0, it has 6 O at 2.44 to 2.47 Å and 3 Na at 2.88 to 2.96 Å, where Na had 6 O at 2.38 to 2.41 Å and 3 Na at 2.90 to 2.96 Å.", "These energies put the crystal 12 meV per atom above its competing phases of other formulas, which is within the functional's error, so it is taken as level with them, which narrows the chemical potentials' range or fixes them.", "At a charge of 0 the defect can capture a hole from the valence-band top, which frees 3.06 eV. The atoms then move, by 3.2 amu^½ Å in mass-weighted distance, and give 1.18 eV to phonons, so the emission peaks at 1.89 eV. Of that relaxation, 0.41 eV is the correction for the cell's size, mostly for the ions' polarisation beyond it. The motion and its forces are only those within the cell. By the forces that set off that motion, the phonons' mean energy is 57 meV, and so the Huang–Rhys factor is 21. That makes the band 0.61 eV wide at half its height in the cold, and 0.68 eV at 300 K. The two states' parabolas cross 0.76 eV up, which is the classical barrier to capture without light. Any error in HSE06's gap passes into these energies. This capture is at the level (+1/0), 3.06 eV above the valence-band top and 2.09 eV below the conduction-band bottom. That isn't among the levels above, since the state at a charge of +1 misses being stable by 0.36 eV where it comes nearest. In that state, with one unpaired electron and 45% of the atoms' spin on one Ga, it has 6 O at 2.27 to 2.32 Å and 2 Na at 2.98 Å, where Na had 6 O at 2.38 to 2.41 Å and 2 Na at 2.90 Å. Stiff modes rule the phonons' mean energy, so the Huang–Rhys factor is a lower bound. The hole is taken from its band's edge, though by this method it first traps itself in this crystal, by 0.71 eV, which would lower the zero-phonon line by as much. In our tests in GaN, this method's emission peaks were 0.15 to 0.9 eV too low.", "No run was made at a negative charge, since the search stops where PBEsol shows no level of the defect's own for more electrons, so such a state isn't ruled out.", "O₂ is taken as no richer than at 1000 K and 1 bar, and all else is at 0 K. With the Fermi level less than 2.03 eV above the valence-band top its energy is below zero, so it would form until it had pushed the Fermi level back.", "Only the nearest neighbours are listed, so longer bonds may be left out. HSE06 often makes so wide a gap too narrow, by a few tenths of an eV or, in the widest, by over 2 eV, so levels may lie further from one edge or both than is given, and one just inside the true gap may be missed. The edges' error also passes into the formation energies of charged states, and of those with a shallow or localised carrier."]}, "run_times": {"this_property": ["Our DFT code, r²SCAN single point (11 atoms, 84 k-points): 10 s on 4 vCPUs (Intel Xeon).", "Our DFT code, HSE06 single point with band energies (11 atoms, 45 k-points, bands at 3 k-points): 18 s on 16 vCPUs (AMD EPYC).", "Our DFT code, r²SCAN single point with band energies (11 atoms, 180 k-points, bands at 4 k-points): 20 s on 4 vCPUs (Intel Xeon).", "Our DFT code, r²SCAN DFPT Γ-point phonons, permittivity and Born charges with their ground state (11 atoms, 84 k-points, further k-points of its own for the field's response): 32 s on 16 vCPUs (Intel Xeon).", "pydefect, finite-size charge corrections, 10 runs: 2 to 4 s each on 4 vCPUs (Intel Xeon), summing to 27 s.", "Our DFT code, r²SCAN single point, 4 runs (88 atoms, 1 k-point): from 20 s (charged cell) to 3.8 min on 4 vCPUs (Intel Xeon), summing to 5.7 min.", "Its runs, timed or not, include those on the perfect crystal, and any on an element, but not those behind its hull of competing phases."]}}